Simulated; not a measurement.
{"formula": "GaIrS", "space_group": "Pmn2_1", "property": "second-order optical susceptibility", "method": {"name": "r²SCAN perturbation theory to third order, for the electrons at low frequency with the ions held", "program": "The DFT code, with our own scripts for the figures over directions", "known_error": "In our tests on CdTe, ZnGeP₂, GaAs and ZnO, whose gaps in r²SCAN are under 1.5 eV, the largest entries were 1.2, 1.2, 1.35 and 3.2 times those measured with infrared light (ZnO's by Zu et al., arXiv:2304.14532), and a smaller entry was far rougher."}, "notes": ["The response has local fields but no excitons, and keeps r²SCAN's own gap, which is about 0.9 eV on its k-mesh, though a mesh can miss the band edges.", "d is half of χ⁽²⁾, in Voigt's notation with x, y and z along a, b and c. Symmetry, and Kleinman's at low frequency, gives the entries that aren't listed, and all change sign in the inverted crystal.", "A powder's d is Kurtz and Perry's root mean square over orientations, which ignores phase matching. The largest d is a size, without its sign.", "The values leave out spin–orbit coupling.", "The remaining notes are on the crystal's structure and ground state.", "With spin–orbit coupling a gap in r²SCAN is usually too narrow, so it needn't be nearer the real one than the gap without."], "structure": {"cell": {"a": 2.924, "b": 5.437, "c": 6.151}, "sites": [["Ga", "2a", 0, 0.0778, 0], ["Ir", "2a", 0, 0.2789, 0.3561], ["S", "2a", 0, 0.4225, 0.7376]], "relaxed_in": "r²SCAN", "starting_structure": "a calculated one from the Alexandria database"}, "values": {"powder_d_pm_per_V": 138, "largest_d_with_pump_and_harmonic_polarised_alike_pm_per_V": 310, "light_polarised_for_that_d": "along c", "d_pm_per_V": {"d33": -310, "d32": 50.8, "d31": -48.6}, "refractive_indices_for_light_polarised": {"along a": 3.961, "along b": 4.068, "along c": 4.367}, "miller_ratio_pm_per_V": 0.033}, "ground_state": {"method": "r²SCAN", "program": "dft", "energy_above_hull_meV_per_atom": 64, "magnetic_order": "none"}, "notes_on_the_results": {"notes": ["Miller's ratio is the powder's d over the cube of the mean linear susceptibility. The run bounds its own numerical error at 0.98 pm/V in an entry of d.", "The remaining notes are on the crystal's structure and ground state.", "At its size, the gap in r²SCAN is typically 20 to 40% too narrow, by our tests, and can be under half the real one."]}, "run_times": {"this_property": ["r²SCAN DFPT Raman tensors and χ⁽²⁾ with their ground state (6 atoms, 160 k-points, 546-point k-mesh for the density and further k-points of its own for the field's response): 2.6 min on 16 vCPUs (Intel Xeon)."]}}